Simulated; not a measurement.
{"formula": "Cu2AgZn8", "space_group": "C2/m", "property": "plasma frequency and Fermi velocity", "method": {"name": "r²SCAN", "program": "The DFT code and BoltzTraP2 26.3.1", "known_error": "In our tests on 28 metals, its plasma frequencies missed the measured ones by 13% in the median and were mostly too high, most of all in the magnets Fe and FeSn, at 1.7 and 2.6 times the measured."}, "notes": ["BoltzTraP2 interpolated the bands from 2974 irreducible k-points. The sums over the Fermi surface are at 300 K, without spin–orbit coupling. The plasma frequency is Drude's, unscreened. All electrons are taken to have one mean free path λ, which isn't calculated. Correlations that make electrons heavier are left out."], "values": {"plasma_frequency_eV": 8.34, "rms_fermi_velocity_1e5_m_per_s": 13.7, "resistivity_times_mean_free_path_1e-16_ohm_m2": 10.1, "lowest_plasma_frequency_eV": 7.65, "highest_plasma_frequency_eV": 8.69, "resistivity_times_mean_free_path_along_best_axis_1e-16_ohm_m2": 9.32, "resistivity_times_mean_free_path_along_worst_axis_1e-16_ohm_m2": 11.9}, "structure": {"cell": {"a": 13.705, "b": 3.767, "c": 6.069, "beta": 106.49}, "sites": [["Cu", "4i", 0.2716, 0, 0.3589], ["Ag", "2a", 0, 0, 0], ["Zn", "4i", 0.0987, 0, 0.4653], ["Zn", "4i", 0.1851, 0, 0.9121], ["Zn", "4i", 0.3569, 0, 0.8008], ["Zn", "4i", 0.4508, 0, 0.2791]], "relaxed_in": "r²SCAN", "starting_structure": "a calculated one from the Alexandria database"}, "ground_state": {"method": "r²SCAN", "program": "dft", "energy_above_hull_meV_per_atom": 45, "magnetic_order": "none"}, "notes_on_the_results": {"notes": ["The plasma frequency is 8.69 eV along b, 8.65 at 29° from [101] and 7.65 at 14° from [10−1], with a root mean square of 8.34. On their own k-mesh, these sums have 0.19 states per eV and atom at the Fermi level.", "The resistivity times λ is 9.32 × 10⁻¹⁶ Ω m² along b, 9.38 at 30° from [101] and 11.9 at 13° from [10−1], with a harmonic mean of 10.1."]}, "run_times": {"this_property": ["r²SCAN single point with band energies, 8 runs (11 atoms, 336 k-points): from 16 s (bands at 152 k-points) to 34 s (bands at 1,487 k-points) on 16 vCPUs (AMD EPYC), summing to 3.1 min.", "BoltzTraP2, band interpolation and Boltzmann transport, 4 runs (11 atoms, 7 bands): from 13 s (152 irreducible k-points) to 47 s (2,974 irreducible k-points) on 4 vCPUs (Intel Xeon), summing to 91 s.", "Together these used 56 vCPU-minutes."]}}